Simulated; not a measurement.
{"formula": "ScMo4", "space_group": "I4/m", "property": "plasma frequency and Fermi velocity", "method": {"name": "r²SCAN", "program": "The DFT code and BoltzTraP2 26.3.1", "known_error": "In our tests on 28 metals, its plasma frequencies missed the measured ones by 13% in the median and were mostly too high, most of all in the magnets Fe and FeSn, at 1.7 and 2.6 times the measured."}, "notes": ["BoltzTraP2 interpolated the bands from 860 irreducible k-points. The sums over the Fermi surface are at 300 K, without spin–orbit coupling. The plasma frequency is Drude's, unscreened. All electrons are taken to have one mean free path λ, which isn't calculated. Correlations that make electrons heavier are left out."], "values": {"plasma_frequency_eV": 5.13, "rms_fermi_velocity_1e5_m_per_s": 4.45, "resistivity_times_mean_free_path_1e-16_ohm_m2": 9.19, "lowest_plasma_frequency_eV": 4.92, "highest_plasma_frequency_eV": 5.54, "resistivity_times_mean_free_path_along_best_axis_1e-16_ohm_m2": 8.16, "resistivity_times_mean_free_path_along_worst_axis_1e-16_ohm_m2": 9.81}, "structure": {"cell": {"a": 7.187, "c": 3.181}, "sites": [["Sc", "2a", 0, 0, 0], ["Mo", "8h", 0.1884, 0.3933, 0]], "relaxed_in": "r²SCAN", "starting_structure": "a calculated one from the Alexandria database"}, "ground_state": {"method": "r²SCAN", "program": "dft", "energy_above_hull_meV_per_atom": 54, "magnetic_order": "none"}, "notes_on_the_results": {"notes": ["The plasma frequency is 4.92 eV in the ab plane and 5.54 along c, with a root mean square of 5.13. On their own k-mesh, these sums have 0.84 states per eV and atom at the Fermi level.", "The resistivity times λ is 9.81 × 10⁻¹⁶ Ω m² in the ab plane and 8.16 along c, with a harmonic mean of 9.19."]}, "run_times": {"this_property": ["r²SCAN single point with band energies, 4 runs (5 atoms, 648 k-points): from 13 s (bands at 143 k-points) to 18 s (bands at 320 k-points) on 4 vCPUs (AMD EPYC), summing to 64 s.", "r²SCAN single point with band energies (5 atoms, 648 k-points, bands at 860 k-points): 8 s on 16 vCPUs (AMD EPYC).", "BoltzTraP2, band interpolation and Boltzmann transport, 3 runs (5 atoms, 6 bands): from 7 s (143 irreducible k-points) to 10 s (860 irreducible k-points) on 4 vCPUs (AMD EPYC), summing to 24 s.", "Together these used 8.0 vCPU-minutes."]}}